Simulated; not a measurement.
{"title": "Co-reactant's ligand exchange, on α-cristobalite SiO₂(101) with 4.9 single silanols per nm²: first AlCl₃ monomer binds at O–H and loses Cl as HCl; and in this step NH₃ replaces the grafted group's Cl with NH₂, releasing HCl", "sort": "co-reactant's ligand exchange", "process": "Steps of this sort occur in a co-reactant's half-cycle of atomic layer deposition. These molecules and this surface are one of many combinations that were calculated for comparison, and need not be a working process.", "equation": "O–AlCl₂* + NH₃ → O–AlCl(NH₂)* + HCl", "notation": "A star marks what is bound to the surface. The atoms before a grafted atom count the surface's hydrogens that its ligands have taken, and it may be bonded to more.", "surface": "α-cristobalite SiO₂(101) with 4.9 single silanols per nm², carrying the product of O–H* + AlCl₃ → O–AlCl₂* + HCl. Its Al atom is bonded to one O and one OH of the face's own", "molecules": ["AlCl₃, aluminium trichloride", "NH₃, ammonia", "HCl, hydrogen chloride"], "series": [{"series": "on several surfaces: first AlCl₃ monomer binds at X–H and loses Cl as HCl; and in this step NH₃ replaces the grafted group's Cl with NH₂, releasing HCl", "what_changes": "the surface", "here": "α-cristobalite SiO₂(101) with 4.9 single silanols per nm²"}, {"series": "on α-cristobalite SiO₂(101) with 4.9 single silanols per nm²: first MCl₃ binds at O–H and loses Cl as HCl; and in this step NH₃ replaces the grafted group's Cl with NH₂, releasing HCl", "what_changes": "the central atom M", "here": "Al"}, {"series": "on α-cristobalite SiO₂(101) with 4.9 single silanols per nm²: first AlL₃ binds at O–H and loses L as HL; and in this step NH₃ replaces the grafted group's L with NH₂, releasing HL", "what_changes": "the ligand L", "here": "Cl"}, {"series": "on α-cristobalite SiO₂(101) with 4.9 single silanols per nm²: first AlCl₃ monomer binds at O–H and loses Cl as HCl; and in this step HY replaces the grafted group's Cl with Y, releasing HCl", "what_changes": "the molecule HY", "here": "NH₃"}], "method": {"slab": "The slab was cut from the bulk crystal, with two sheets of tetrahedra. Its lowest layers are held at the bulk's places, and their cut bonds are capped with H. Its top was annealed with the learned potential PET-MAD-S 1.6, and r²SCAN+rVV10 then chose among several forms. The cell has r²SCAN+rVV10's own lattice constants. For this record DFT relaxed all but the 40 held atoms of the slab's 114 (AlSi₃₂H₁₅O₆₄Cl₂), in a periodic cell of 12.86 by 12.86 Å at 99° (1.63 nm²) that is 25 Å high.", "dft": "Plane-wave PAW DFT in our DFT code, with a cutoff of 540 eV (around which the plane waves fade out), the Γ point alone, Gaussian smearing of 0.01 eV and a dipole correction. Each gas is one molecule in a box, at the same cutoff. Structures were converged on r²SCAN+rVV10's own forces, to 0.03 eV/Å unless a doubt says otherwise, by our optimiser, in which a learned potential only chooses the next point. Each energy is then a single point with a search for lower electronic states, magnetic ones included. The values in HSE06-D3(BJ), rev-vdW-DF2, RPBE and ωB97M-V are such single points on r²SCAN+rVV10's structures, and not those methods' own minima or saddles. RPBE has no dispersion term, so can put a state that dispersion binds, as it does a large adsorbed molecule, far too high.", "search": "Paths were searched with the potential PET-MAD (PET-MAD-S 1.6, learned from r²SCAN without spin), with D3(BJ) added. From 6 choices of reacting atoms it relaxed 206 poses with the bonds half made, tried to climb from 30 of them to saddles, and drove the bonds from 20 other starts, and found 3 paths, repeats included. The choices were of these sorts: at the grafted Al, with the molecule's hydrogen going straight to the Cl; at the grafted Al, with the molecule's proton passed on by an OH bonded to one Si; at the grafted Al, with the molecule's proton passed on by an OH bonded to one Al and one Si. A second learned potential made 146 further searches for saddles and relaxed 200 poses of the adsorbed gas. 5 of the lowest paths were then tried in DFT. The record gives one that runs downhill from the gas if there is one, and otherwise the lowest, preferring those without side reactions. A lower path, or another reaction altogether, may exist. Any barrier between the gas and the path's start wasn't searched for in DFT. For the adsorbed gas, DFT also began from a like step's form, with this step's elements put in and relaxed on a learned potential.", "clusters": "A value “on a cluster” is the slab's in ωB97M-V, plus the named method's less ωB97M-V's on H12AlCl2NO3Si2, which is cut from each structure around the reacting atoms, with H on its 7 cut bonds. A gas is its own cluster. Those runs are our DFT code's, all-electron and scalar-relativistic, with the functionals in x2c-TZVPPall with added diffuse functions, and with no counterpoise correction. CCSD(T) is on restricted Hartree–Fock orbitals, with a frozen core and frozen natural orbitals, in x2c-TZVPPall, and MP2 adds the step to x2c-QZVPPall with diffuse functions, without extrapolating. Whatever the cluster leaves out, such as most of a molecule's binding by dispersion, stays the hybrid's. As a test of the cut, the change from r²SCAN+rVV10 to ωB97M-V in the reaction energy differs by 0.01 eV between cluster and slab, or 1% of that value.", "zero_point_terms": "They are harmonic, from the vibrations of 13 atoms at and around the reacting bonds, with all the others held. Each is for r²SCAN+rVV10's own states, and needn't suit a method whose value is between others.", "warnings": "The optimiser's points go through the program's interface for dynamics, which can warn of a trajectory's energy whenever the search jumps to an unrelated structure. A real change of electronic state at a given structure shows against its single point, and is then listed as a doubt."}, "known_errors": ["This sort of step missed our check against measurements. Against 4 measured apparent activation energies, of silanes with silica's OH and of water with Al–CH₃, with zero-point terms added, r²SCAN+rVV10 was off by 0.27 eV on average (31% of their mean size), and too low in 2. On the same structures the error was 0.26 eV (30%) in HSE06-D3(BJ), 0.28 eV (33%) in rev-vdW-DF2, 0.48 eV (56%) in RPBE. Of 5 differences over 0.3 eV between those cases, r²SCAN+rVV10 had the right sign in 3, and was off by 0.45 eV (55%) on average. One reference was measured in supercritical CO₂, and one is our slope through two measured rates. No barrier of a metal precursor, or on a nitride, was checked. As a rough test of energies, one molecule's ligand exchanges in r²SCAN+rVV10 released this share of a whole cycle's measured heat, which includes the film's condensation: 72% for Al₂O₃.", "In 97 random steps of this kind, searched with one potential, a second search with twice the tries found a path more than 0.1 eV lower, or one with no barrier, in 16, where barriers averaged 0.9 eV. Three slower ones hadn't ended, and neither search can find a mechanism that wasn't among its routes.", "On our structures, mostly of non-metals, VASP's single points repeated 133 of r²SCAN+rVV10's barriers to 0.008 eV on average (1% of their mean size), and 159 reaction energies to 0.012 eV (1%). A finer k-mesh moved such values by under 0.01 eV on average (under 1%), and by 0.17 eV at most.", "Energies are electronic ones, extrapolated to no smearing, with no zero-point, thermal or entropy terms and no spin–orbit coupling. They hold for this slab and coverage, and the slab's size wasn't varied for this case."], "doubts": ["Some of these results are doubtful; see the notes after them."], "reacting_bonds": {"site_and_mechanism": "at the grafted Al, with the molecule's proton passed on by an OH bonded to one Si", "bonds_to_form": ["Al112–N115", "H116–O106", "H109–Cl114"], "bonds_to_break": ["N115–H116", "O106–H109"], "bonds_free_to_break_or_stay": ["Al112–Cl114"]}, "outcome": "No saddle was found. The atoms were dragged into the product's bonding, and fell out of it when they were let go. So as far as it was followed, the step needs only the rise to the products apart. The rest of the way to the gas wasn't calculated.", "values": [{"quantity": "rise with no saddle", "definition": "The energy of the products apart less that of the adsorbed complex. r²SCAN+rVV10 found no saddle on the way. The other methods didn't test for one.", "eV": {"r²SCAN+rVV10": 1.94, "CCSD(T) on a cluster": 1.9, "HSE06-D3(BJ)": 2.0, "rev-vdW-DF2": 1.81, "RPBE": 1.68, "ωB97M-V": 1.91}, "agreement": "The slab's 4 methods with dispersion span 0.19 eV, or 10% of r²SCAN+rVV10's value.", "zero_point_term_to_add_eV": {"r²SCAN+rVV10": -0.21}}, {"quantity": "adsorption energy", "definition": "The energy of the adsorbed complex less that of the reactants apart. It's negative where the gas binds. The value includes a change of the surface's own, in which O105–Al112 parted. Only places near the reacting sites were searched.", "eV": {"r²SCAN+rVV10": -1.2, "CCSD(T) on a cluster": -1.16, "HSE06-D3(BJ)": -1.25, "rev-vdW-DF2": -1.14, "RPBE": -1.0, "ωB97M-V": -1.16}, "agreement": "The slab's 4 methods with dispersion agree on the sign, and span 0.11 eV, or 9% of r²SCAN+rVV10's value. RPBE, without dispersion, has the same sign as r²SCAN+rVV10.", "zero_point_term_to_add_eV": {"r²SCAN+rVV10": 0.13}}, {"quantity": "reaction energy", "definition": "The energy of the products apart less that of the reactants apart. It's negative where the step releases energy. The surface after was relaxed from this path's end, and may not be in its lowest form.", "eV": {"r²SCAN+rVV10": 0.74, "CCSD(T) on a cluster": 0.75, "HSE06-D3(BJ)": 0.75, "rev-vdW-DF2": 0.67, "RPBE": 0.68, "ωB97M-V": 0.75}, "agreement": "The slab's 4 methods with dispersion agree on the sign, and span 0.08 eV, or 11% of r²SCAN+rVV10's value. RPBE, without dispersion, has the same sign as r²SCAN+rVV10.", "zero_point_term_to_add_eV": {"r²SCAN+rVV10": -0.09}}], "notes": ["A separate search over sites and conformers found no product of this equation alone that lies more than 0.05 eV below this path's."], "states": {"about": "All of these are r²SCAN+rVV10's, unless a key names another method. An atom's number is its place in the cell, and a bonded neighbour is any atom within about 1.3 times the sum of the covalent radii, which at a saddle can be a mere contact. Energies count from the surface before the step, with any arriving gas far away. Stiff vibrations are the harmonic ones above 1300 cm⁻¹, of the atoms around the reacting bonds alone. A slab's gap and edges are those of the whole thin slab at its k-points, surface states and underside included, so they aren't the material's own. Where a molecule has no bound empty level, its LUMO is a state of its box. The dipole is the whole cell's, and is positive where its positive end is on top.", "in_order": [{"state": "the surface before the step", "is": "a minimum", "lengths_Å": {"H109–Cl114": 2.22, "O106–H109": 0.97, "Al112–Cl114": 2.12}, "stiff_vibrations_per_cm": [3502, 3615], "bonded_neighbours_Å": {"O106": "H109 0.97, Si82 1.62", "H109": "O106 0.97", "Al112": "O98 1.71, O105 1.91, Cl114 2.12, Cl113 2.12", "Cl114": "Al112 2.12"}, "bader_charges_e": {"O106": -1.48, "H109": 0.63, "Al112": 2.54, "Cl114": -0.81}, "gap_eV": {"r²SCAN+rVV10": 6.4, "HSE06-D3(BJ)": 7.31}, "band_edges_from_the_vacuum_eV": {"r²SCAN+rVV10": {"highest_filled": -8.35, "lowest_empty": -1.94}, "HSE06-D3(BJ)": {"highest_filled": -9.05, "lowest_empty": -1.73}}, "dipole_e_Å": -0.43}, {"state": "the arriving gas", "is": "a molecule of NH₃", "lengths_Å": {"N115–H116": 1.01}, "stiff_vibrations_per_cm": [1670, 1671, 3475, 3592, 3594], "bonded_neighbours_Å": {"N115": "H118 1.01, H116 1.01, H117 1.01", "H116": "N115 1.01"}, "bader_charges_e": {"N115": -1.05, "H116": 0.35}, "homo_lumo_gap_eV": {"r²SCAN+rVV10": 6.23, "HSE06-D3(BJ)": 6.76}}, {"state": "the adsorbed complex", "is": "a minimum off the path, the lowest that was found with the gas whole, which may lie at another site", "energy_eV": -1.2, "lengths_Å": {"N115–H116": 1.03, "N115–Al112": 1.94, "H116–Al112": 2.47}, "stiff_vibrations_per_cm": [1345, 1644, 1674, 3266, 3342, 3543, 3725, 3751], "bonded_neighbours_Å": {"Al112": "O98 1.70, N115 1.94, Cl113 2.11, Cl114 2.16", "N115": "H118 1.01, H116 1.03, H117 1.03, Al112 1.94", "H116": "N115 1.03"}, "bader_charges_e": {"Al112": 2.53, "N115": -1.34, "H116": 0.47, "sum over the atoms from the gas": 0.02}, "gap_eV": {"r²SCAN+rVV10": 6.27, "HSE06-D3(BJ)": 7.06}, "dipole_e_Å": 0.04, "other_bonds_since_the_reactants": "O105–Al112 parted"}, {"state": "the path's start", "is": "a minimum", "energy_eV": -0.37, "lengths_Å": {"Al112–N115": 1.9, "H116–O106": 1.93, "H109–Cl114": 1.98, "N115–H116": 1.03, "O106–H109": 1.0, "Al112–Cl114": 4.08}}, {"state": "the path's end", "is": "no minimum, but the point to which the atoms were dragged", "energy_eV": 0.64, "lengths_Å": {"Al112–N115": 1.82, "H116–O106": 1.02, "H109–Cl114": 1.28, "N115–H116": 1.7, "O106–H109": 3.77, "Al112–Cl114": 4.89}}, {"state": "the surface after the step", "is": "a minimum", "lengths_Å": {"Al112–N115": 1.82, "H116–O106": 1.01, "N115–H116": 1.72}, "stiff_vibrations_per_cm": [1581, 2807, 3504, 3573, 3658], "bonded_neighbours_Å": {"O106": "H116 1.01, Si82 1.60", "Al112": "O98 1.71, O105 1.93, N115 1.82, Cl113 2.14", "N115": "H118 1.01, H117 1.01, Al112 1.82", "H116": "O106 1.01"}, "bader_charges_e": {"O106": -1.52, "Al112": 2.54, "N115": -1.5, "H116": 0.64}, "gap_eV": {"r²SCAN+rVV10": 5.54, "HSE06-D3(BJ)": 6.45}, "band_edges_from_the_vacuum_eV": {"r²SCAN+rVV10": {"highest_filled": -7.12, "lowest_empty": -1.58}, "HSE06-D3(BJ)": {"highest_filled": -7.87, "lowest_empty": -1.42}}, "dipole_e_Å": -0.04}, {"state": "the leaving gas", "is": "a molecule of HCl", "lengths_Å": {"H109–Cl114": 1.28}, "stiff_vibrations_per_cm": [2971], "bonded_neighbours_Å": {"H109": "Cl114 1.28", "Cl114": "H109 1.28"}, "bader_charges_e": {"H109": 0.29, "Cl114": -0.29}, "homo_lumo_gap_eV": {"r²SCAN+rVV10": 7.77, "HSE06-D3(BJ)": 8.29}}]}, "structures": {"about": "Positions in Å of the reacting groups and the atoms that hold them, with the vacuum along +z. The slab is periodic in its plane, so two bonded atoms may be printed a cell apart. The minima and saddles are r²SCAN+rVV10's.", "the path's start": "Si82 3.38 2.78 12.80; O98 3.76 -1.54 13.79; O105 6.69 -1.14 14.17; O106 3.36 2.16 14.28; H109 2.58 1.68 14.69; Al112 4.98 -1.37 14.94; Cl113 5.43 -2.92 16.31; Cl114 1.47 0.52 15.84; N115 4.56 0.22 15.89; H116 4.59 1.07 15.30; H117 3.52 0.19 16.10; H118 5.06 0.40 16.75", "the surface after the step": "Si82 3.33 2.74 12.80; O98 3.70 -1.47 13.79; O105 6.66 -1.12 14.13; O106 2.99 2.06 14.21; Al112 4.92 -1.15 14.95; Cl113 5.30 -2.83 16.21; N115 4.70 0.51 15.66; H116 3.66 1.49 14.70; H117 4.15 0.55 16.51; H118 5.54 1.04 15.86"}, "notes_on_the_results": {"doubts": ["The path starts where Al112–Cl114 parted already. No path up to there was converged, so a higher saddle may come first."]}, "run_times": ["search for the lowest product with the learned potential PET-MAD and D3(BJ), 2 runs (116 to 118 atoms): 383 to 583 s each on 16 vCPUs (AMD EPYC).", "first guesses at the step's saddles with the learned potential PET-MAD and D3(BJ), 2 runs (116 to 118 atoms): 384 to 385 s each on 16 vCPUs (AMD EPYC).", "relaxations with a learned potential, and not DFT, 3 runs (114 to 118 atoms): 33 to 39 s each on one shared H100.", "checks of the proposed structures with the learned potential PET-MAD and D3(BJ), 3 runs (116 to 118 atoms): 30 to 425 s each on 8 vCPUs (AMD EPYC, Intel Xeon).", "r²SCAN+rVV10 relaxation in our DFT code, with the learned potential PET-MAD choosing the steps, 17 runs (112 to 118 atoms): 25 to 152 s each on 16 vCPUs (AMD EPYC, AMD EPYC 9755, Intel Xeon 6975P-C).", "r²SCAN+rVV10 single point in our DFT code, with a search for lower electronic states, 19 runs (112 to 118 atoms): 40 to 205 s each on 16 vCPUs (AMD EPYC, AMD EPYC 9755, Intel Xeon).", "r²SCAN+rVV10 relaxation of a molecule in our DFT code, with the learned potential PET-MAD choosing the steps, 3 runs (2 to 4 atoms): 12 to 16 s each on 8 vCPUs (AMD EPYC).", "r²SCAN+rVV10 single point of a molecule in our DFT code, with a search for lower electronic states, 3 runs (2 to 4 atoms): 15 to 18 s each on 8 vCPUs (AMD EPYC).", "search for the step's paths with the learned potential PET-MAD and D3(BJ) (118 atoms): 5,119 s on 16 vCPUs (AMD EPYC).", "searches for saddles and their ends with a learned potential, and not DFT, 3 runs (118 atoms): 11 to 297 s each on one shared H100.", "turning groups about their bonds, with no energies: 2 s on 4 vCPUs (Intel Xeon).", "r²SCAN+rVV10 search for saddles and their ends in our DFT code, with the learned potential PET-MAD choosing the steps (118 atoms): 3,596 s on 16 vCPUs (AMD EPYC 9755).", "rev-vdW-DF2 single point of a molecule in our DFT code, with a search for lower electronic states, 2 runs (2 to 4 atoms): 10 to 23 s each on 8 vCPUs (AMD EPYC, Intel Xeon).", "RPBE single point of a molecule in our DFT code, with a search for lower electronic states, 2 runs (2 to 4 atoms): 6 to 7 s each on 8 vCPUs (AMD EPYC, Intel Xeon).", "HSE06-D3(BJ) single point of a molecule in our DFT code, with a search for lower electronic states, 2 runs (2 to 4 atoms): 11 to 21 s each on 8 vCPUs (AMD EPYC, Intel Xeon).", "ωB97M-V single point of a molecule in our DFT code, with a search for lower electronic states, 2 runs (2 to 4 atoms): 31 to 47 s each on 8 vCPUs (AMD EPYC, Intel Xeon).", "rev-vdW-DF2 single point in our DFT code, with a search for lower electronic states (114 atoms): 50 s on 16 vCPUs (AMD EPYC).", "RPBE single point in our DFT code, with a search for lower electronic states (114 atoms): 29 s on 16 vCPUs (AMD EPYC).", "HSE06-D3(BJ) single point in our DFT code, with a search for lower electronic states (114 atoms): 16 s on one H200.", "ωB97M-V single point in our DFT code, with a search for lower electronic states (114 atoms): 25 s on one H200.", "rev-vdW-DF2 single points on 2 structures in our DFT code, with a search for lower electronic states (118 atoms): 175 s on 16 vCPUs (AMD EPYC 9755).", "RPBE single points on 2 structures in our DFT code, with a search for lower electronic states (118 atoms): 112 s on 16 vCPUs (AMD EPYC 9755).", "HSE06-D3(BJ) single points on 2 structures in our DFT code, with a search for lower electronic states (118 atoms): 27 s on one H100.", "ωB97M-V single points on 2 structures in our DFT code, with a search for lower electronic states (118 atoms): 50 s on one H100.", "r²SCAN+rVV10 force constants by finite differences in our DFT code, 3 runs (114 to 118 atoms): 999 to 1,565 s each on 16 vCPUs (AMD EPYC 9755, Intel Xeon).", "r²SCAN+rVV10 force constants by finite differences in our DFT code, 2 runs (2 to 4 atoms): 37 to 44 s each on 8 vCPUs (AMD EPYC, Intel Xeon).", "single points of a molecule or a capped cluster in HSE06-D3(BJ), ωB97M-V, r²SCAN+rVV10, in a triple-zeta basis, in our DFT code, 5 runs (2 to 21 atoms): 3 to 27 s each on 8 vCPUs (AMD EPYC, AMD EPYC 9755).", "CCSD(T) of a molecule or a capped cluster in a triple-zeta basis, with MP2 in a quadruple-zeta one, in our DFT code, 3 runs (17 to 21 atoms): 75 to 152 s each on 16 vCPUs (AMD EPYC 9755, Intel Xeon 6975P-C).", "CCSD(T) of a molecule or a capped cluster in a triple-zeta basis, with MP2 in a quadruple-zeta one, in our DFT code, 2 runs (2 to 4 atoms): 5 to 6 s each on 8 vCPUs (AMD EPYC, AMD EPYC 9755)."]}